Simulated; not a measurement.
{"material": "monolayer h-BN on IrO₂(110)", "family": "monolayer boron nitride on conductors", "design": {"channel": "h-BN", "contact": "IrO2", "face": null}, "system": "monolayer h-BN on IrO₂(110)", "channel": "h-BN", "contact": "IrO₂", "contact_structure": "rutile", "contact_face": "(110)", "method": "One unstrained sheet on a slab of the contact, relaxed in r²SCAN+rVV10 by our DFT code, with 0.1 eV of Gaussian smearing, from a structure that the learned potential PET-MAD had chosen and relaxed. The free sheet's HSE06 band edges, with spin–orbit shifts from r²SCAN in VASP, are placed by the electrostatic potential at the sheet's innermost atoms. The values are the cells' weighted mean.", "check_against_measurements": {"summary": "Against published spectra on nine clean conductors (graphite, and faces of Cu, Ni, Pt, Ir, Rh and Ru, such as those of Fernandez et al.), the hole barriers were all too low, by 0.49 eV on average. The change from one contact to another was 0.40 eV off (root mean square), against 0.93 for predicting no change, or 0.39 against 0.52 without Ni. Rh counts at the upper of its two bands, and Ru at an upper band that was read by eye from a figure of Brugger et al. (2008). With the value that they state, the change is 1.14 eV off, against 1.44. A tenth measured contact gave no result. The other properties, the metallic compounds and the layered conductors but graphite weren't compared. These figures are from single relaxations, with no second start close to the contact.", "properties": {"hole barrier": {"bar": "missed, with an error in a change of 1.14 eV if Ru counts at its source's own value, against a bar of 0.40 and 1.44 for predicting no change, though the least resolved change rests on the 0.40 eV that its upper band gives", "least_change_taken_as_resolved": "0.4 eV"}}}, "known_limit": "A grown sheet's large moiré, with its tightly and loosely bound regions, isn't represented. Free h-BN's calculated conduction edge lies at Γ and near the vacuum level, so it is probably a diffuse state outside the sheet, which a contact would move. It was shifted rigidly all the same. The barrier to the sheet's own band at K is about 0.5 eV higher.", "limits": "This is an ideal, clean and static contact to an undoped sheet, unlike a metal that is evaporated straight onto one. The free sheet's edges are moved rigidly, which leaves out the contact's screening of the gap and the mixing of their states. Barriers read from transistors can be far lower. Only pure Fe, Co and Ni have spin, and no charge density wave is looked for, though a contact's free top layer can relax into one. The sheet can shift one thin slab's work function by up to about 0.3 eV.", "caution": "Some of these results are doubtful; see the notes after them.", "definitions": "The electron barrier is the sheet's conduction edge less the Fermi level, and the hole barrier the Fermi level less its valence edge. The spacing is between the two facing planes of atoms. The work of separation parts the two without letting either relax.", "free_sheet": {"structure": "honeycomb", "lattice_A": [2.499, 2.499], "ionisation_energy_eV": 6.576, "electron_affinity_eV": 0.955}, "values": {"electron_barrier_eV": 4.186, "hole_barrier_eV": 1.435, "work_function_of_slab_underside_eV": 6.013, "vacuum_level_change_on_adding_sheet_eV": -0.382, "rigid_work_of_separation_J_per_m2": 1.366, "spacing_between_outer_planes_A": 1.959}, "cells": [{"contact_thickness": "9 planes", "contact_strains": [0.0268, -0.0113], "area_A2": 81.15, "weight": 0.5, "values": {"electron_barrier_eV": 4.164, "hole_barrier_eV": 1.457, "work_function_of_slab_underside_eV": 6.009, "vacuum_level_change_on_adding_sheet_eV": -0.4, "rigid_work_of_separation_J_per_m2": 1.369, "spacing_between_outer_planes_A": 1.959}, "largest_force_eV_per_A": 0.03, "structure_from_learned_potential": {"cell_A": [[-2.499, 8.658, 0.0], [-8.748, -2.165, 0.0], [0.0, 0.0, 25.465]], "symbols": ["B", "N", "B", "N", "B", "N", "B", "N", "B", "N", "B", "N", "B", "N", "B", "N", "B", "N", "B", "N", "B", "N", "B", "N", "B", "N", "B", "N", "B", "N", "O", "O", "O", "O", "O", "O", "O", "O", "O", "O", "O", "O", "Ir", "Ir", "Ir", "Ir", "Ir", "Ir", "Ir", "Ir", "O", "O", "O", "O", "O", "O", "O", "O", "O", "O", "O", "O", "O", "O", "O", "O", "Ir", "Ir", "Ir", "Ir", "Ir", "Ir", "Ir", "Ir", "O", "O", "O", "O", "O", "O", "O", "O", "O", "O", "O", "O", "O", "O", "O", "O", "Ir", "Ir", "Ir", "Ir", "Ir", "Ir", "Ir", "Ir", "O", "O", "O", "O"], "positions_A": [[-15.064, 4.648, 18.372], [-15.069, 6.094, 18.291], [-16.323, 6.819, 18.326], [-16.317, 8.26, 18.363], [-17.567, 8.985, 18.382], [-17.568, 10.426, 18.465], [-12.571, 4.652, 18.361], [-12.572, 6.094, 18.322], [-13.815, 6.811, 18.26], [-13.82, 8.26, 18.187], [-15.075, 8.985, 18.291], [-15.067, 10.425, 18.359], [-16.318, 11.147, 18.421], [-16.319, 12.59, 18.449], [-10.072, 4.656, 18.336], [-10.068, 6.096, 18.354], [-11.319, 6.816, 18.263], [-11.319, 8.262, 18.252], [-12.562, 8.98, 18.204], [-12.568, 10.428, 18.206], [-13.824, 11.151, 18.299], [-13.817, 12.59, 18.366], [-7.564, 4.652, 18.388], [-7.569, 6.096, 18.359], [-8.822, 6.819, 18.343], [-8.819, 8.26, 18.355], [-10.068, 8.984, 18.28], [-10.069, 10.429, 18.355], [-11.311, 11.148, 18.29], [-11.317, 12.592, 18.32], [-4.057, 5.951, 15.708], [-5.614, 3.244, 15.709], [-0.019, 0.015, 15.705], [-7.201, 0.552, 15.705], [-10.298, 4.143, 14.616], [-3.11, 3.6, 14.608], [-8.739, 6.85, 14.615], [-4.675, 0.895, 14.614], [-2.516, -0.353, 14.607], [-6.575, 5.6, 14.615], [-0.953, 2.355, 14.598], [-8.137, 2.897, 14.61], [-1.249, 4.331, 14.478], [-2.812, 1.624, 14.478], [-8.437, 4.874, 14.482], [-4.376, -1.081, 14.481], [-3.282, 7.306, 14.549], [-4.841, 4.6, 14.55], [-7.969, -0.809, 14.547], [-6.404, 1.896, 14.549], [-4.062, 5.953, 13.288], [-5.624, 3.247, 13.288], [0.0, 0.0, 13.288], [-7.186, 0.541, 13.288], [-4.374, -1.082, 12.564], [-8.436, 4.87, 12.564], [-2.812, 1.623, 12.564], [-1.25, 4.329, 12.564], [-4.356, 7.926, 11.336], [-5.918, 5.221, 11.336], [-9.042, -0.191, 11.336], [-7.48, 2.515, 11.336], [-5.329, 1.273, 11.336], [-6.892, -1.433, 11.336], [-3.767, 3.979, 11.336], [-2.205, 6.684, 11.336], [-4.062, 5.953, 11.336], [-5.624, 3.247, 11.336], [0.0, 0.0, 11.336], [-7.186, 0.541, 11.336], [-3.593, 0.271, 11.336], [-7.654, 6.223, 11.336], [-2.031, 2.976, 11.336], [-9.217, 3.517, 11.336], [-4.374, -1.082, 10.086], [-8.436, 4.87, 10.086], [-2.812, 1.623, 10.086], [-1.25, 4.329, 10.086], [-7.186, 0.541, 9.406], [0.0, 0.0, 9.406], [-5.624, 3.247, 9.406], [-4.062, 5.953, 9.406], [-4.668, 0.891, 8.053], [-8.73, 6.844, 8.053], [-3.106, 3.597, 8.053], [-10.292, 4.138, 8.053], [-8.141, 2.896, 8.053], [-0.955, 2.355, 8.053], [-6.579, 5.602, 8.053], [-2.518, -0.35, 8.053], [-4.374, -1.082, 8.156], [-8.436, 4.87, 8.156], [-2.812, 1.623, 8.156], [-1.25, 4.329, 8.156], [-6.405, 1.894, 8.156], [-7.967, -0.812, 8.156], [-4.843, 4.6, 8.156], [-3.28, 7.305, 8.156], [-7.186, 0.541, 7.0], [0.0, 0.0, 7.0], [-5.624, 3.247, 7.0], [-4.062, 5.953, 7.0]]}, "structure_after_dft": {"cell_A": [[-2.499, 8.658, 0.0], [-8.748, -2.165, 0.0], [0.0, 0.0, 25.465]], "symbols": ["B", "N", "B", "N", "B", "N", "B", "N", "B", "N", "B", "N", "B", "N", "B", "N", "B", "N", "B", "N", "B", "N", "B", "N", "B", "N", "B", "N", "B", "N", "O", "O", "O", "O", "O", "O", "O", "O", "O", "O", "O", "O", "Ir", "Ir", "Ir", "Ir", "Ir", "Ir", "Ir", "Ir", "O", "O", "O", "O", "O", "O", "O", "O", "O", "O", "O", "O", "O", "O", "O", "O", "Ir", "Ir", "Ir", "Ir", "Ir", "Ir", "Ir", "Ir", "O", "O", "O", "O", "O", "O", "O", "O", "O", "O", "O", "O", "O", "O", "O", "O", "Ir", "Ir", "Ir", "Ir", "Ir", "Ir", "Ir", "Ir", "O", "O", "O", "O"], "positions_A": [[-15.035, 4.681, 18.088], [-15.056, 6.108, 17.748], [-16.314, 6.848, 17.867], [-16.28, 8.294, 17.947], [-17.547, 9.037, 18.047], [-17.529, 10.47, 18.276], [-12.552, 4.706, 18.04], [-12.586, 6.141, 17.844], [-13.804, 6.816, 17.59], [-13.851, 8.28, 17.135], [-15.081, 9.029, 17.645], [-15.012, 10.458, 17.89], [-16.268, 11.183, 18.199], [-16.283, 12.633, 18.27], [-10.039, 4.732, 17.881], [-10.046, 6.157, 17.916], [-11.312, 6.83, 17.442], [-11.34, 8.34, 17.54], [-12.528, 9.026, 17.28], [-12.543, 10.544, 17.143], [-13.808, 11.232, 17.651], [-13.773, 12.639, 17.953], [-7.522, 4.707, 18.1], [-7.546, 6.147, 18.133], [-8.81, 6.877, 17.99], [-8.803, 8.308, 17.911], [-10.019, 9.071, 17.445], [-10.059, 10.516, 17.855], [-11.255, 11.233, 17.608], [-11.269, 12.669, 17.777], [-4.076, 5.946, 15.83], [-5.62, 3.26, 15.831], [-0.026, 0.044, 15.865], [-7.241, 0.54, 15.865], [-10.316, 4.141, 14.798], [-3.131, 3.61, 14.756], [-8.746, 6.852, 14.779], [-4.685, 0.91, 14.796], [-2.505, -0.355, 14.765], [-6.575, 5.6, 14.76], [-0.935, 2.342, 14.715], [-8.132, 2.889, 14.77], [-1.259, 4.316, 14.799], [-2.806, 1.637, 14.797], [-8.448, 4.86, 14.724], [-4.371, -1.066, 14.726], [-3.296, 7.292, 14.693], [-4.856, 4.607, 14.682], [-7.962, -0.815, 14.663], [-6.403, 1.915, 14.694], [-4.062, 5.953, 13.48], [-5.624, 3.247, 13.48], [0.0, 0.0, 13.48], [-7.186, 0.541, 13.48], [-4.374, -1.082, 12.806], [-8.436, 4.87, 12.806], [-2.812, 1.623, 12.806], [-1.25, 4.329, 12.806], [-4.356, 7.926, 11.553], [-5.918, 5.221, 11.553], [-9.042, -0.191, 11.553], [-7.48, 2.515, 11.553], [-5.329, 1.273, 11.553], [-6.892, -1.433, 11.553], [-3.767, 3.979, 11.553], [-2.205, 6.684, 11.553], [-4.062, 5.953, 11.556], [-5.624, 3.247, 11.556], [0.0, 0.0, 11.556], [-7.186, 0.541, 11.556], [-3.593, 0.271, 11.556], [-7.654, 6.223, 11.556], [-2.031, 2.976, 11.556], [-9.217, 3.517, 11.556], [-4.374, -1.082, 10.32], [-8.436, 4.87, 10.32], [-2.812, 1.623, 10.32], [-1.25, 4.329, 10.32], [-7.186, 0.541, 9.623], [0.0, 0.0, 9.623], [-5.624, 3.247, 9.623], [-4.062, 5.953, 9.623], [-4.668, 0.891, 8.326], [-8.73, 6.844, 8.326], [-3.106, 3.597, 8.326], [-10.292, 4.138, 8.326], [-8.141, 2.896, 8.326], [-0.955, 2.355, 8.326], [-6.579, 5.602, 8.326], [-2.518, -0.35, 8.326], [-4.374, -1.082, 8.402], [-8.436, 4.87, 8.402], [-2.812, 1.623, 8.402], [-1.25, 4.329, 8.402], [-6.405, 1.894, 8.402], [-7.967, -0.812, 8.402], [-4.843, 4.6, 8.402], [-3.28, 7.305, 8.402], [-7.186, 0.541, 7.231], [0.0, 0.0, 7.231], [-5.624, 3.247, 7.231], [-4.062, 5.953, 7.231]]}}, {"contact_thickness": "12 planes", "contact_strains": [0.0268, -0.0113], "area_A2": 81.15, "weight": 0.5, "values": {"electron_barrier_eV": 4.208, "hole_barrier_eV": 1.413, "work_function_of_slab_underside_eV": 6.016, "vacuum_level_change_on_adding_sheet_eV": -0.364, "rigid_work_of_separation_J_per_m2": 1.363, "spacing_between_outer_planes_A": 1.959}, "largest_force_eV_per_A": 0.079, "structure_from_learned_potential": {"cell_A": [[-2.499, 8.658, 0.0], [-8.748, -2.165, 0.0], [0.0, 0.0, 28.654]], "symbols": ["B", "N", "B", "N", "B", "N", "B", "N", "B", "N", "B", "N", "B", "N", "B", "N", "B", "N", "B", "N", "B", "N", "B", "N", "B", "N", "B", "N", "B", "N", "O", "O", "O", "O", "O", "O", "O", "O", "O", "O", "O", "O", "Ir", "Ir", "Ir", "Ir", "Ir", "Ir", "Ir", "Ir", "O", "O", "O", "O", "O", "O", "O", "O", "O", "O", "O", "O", "O", "O", "O", "O", "Ir", "Ir", "Ir", "Ir", "Ir", "Ir", "Ir", "Ir", "O", "O", "O", "O", "O", "O", "O", "O", "O", "O", "O", "O", "O", "O", "O", "O", "Ir", "Ir", "Ir", "Ir", "Ir", "Ir", "Ir", "Ir", "O", "O", "O", "O", "O", "O", "O", "O", "Ir", "Ir", "Ir", "Ir", "Ir", "Ir", "Ir", "Ir", "O", "O", "O", "O", "O", "O", "O", "O", "O", "O", "O", "O"], "positions_A": [[-15.065, 4.651, 21.561], [-15.07, 6.097, 21.481], [-16.323, 6.822, 21.516], [-16.318, 8.263, 21.553], [-17.568, 8.988, 21.572], [-17.568, 10.429, 21.654], [-12.572, 4.654, 21.551], [-12.573, 6.097, 21.513], [-13.816, 6.814, 21.451], [-13.821, 8.263, 21.378], [-15.075, 8.988, 21.481], [-15.068, 10.428, 21.548], [-16.319, 11.15, 21.61], [-16.32, 12.592, 21.638], [-10.073, 4.659, 21.526], [-10.069, 6.099, 21.544], [-11.32, 6.818, 21.455], [-11.32, 8.265, 21.444], [-12.563, 8.983, 21.395], [-12.569, 10.431, 21.396], [-13.824, 11.154, 21.489], [-13.818, 12.593, 21.556], [-7.564, 4.655, 21.578], [-7.57, 6.099, 21.547], [-8.823, 6.822, 21.533], [-8.82, 8.262, 21.545], [-10.069, 8.987, 21.471], [-10.07, 10.432, 21.545], [-11.312, 11.151, 21.48], [-11.318, 12.595, 21.51], [-4.057, 5.952, 18.899], [-5.614, 3.245, 18.9], [-0.019, 0.015, 18.896], [-7.202, 0.552, 18.897], [-10.299, 4.144, 17.801], [-3.111, 3.6, 17.792], [-8.739, 6.85, 17.802], [-4.675, 0.895, 17.799], [-2.517, -0.353, 17.791], [-6.576, 5.6, 17.801], [-0.954, 2.355, 17.782], [-8.138, 2.898, 17.795], [-1.25, 4.332, 17.659], [-2.813, 1.624, 17.659], [-8.438, 4.874, 17.663], [-4.377, -1.081, 17.662], [-3.282, 7.307, 17.74], [-4.842, 4.601, 17.741], [-7.97, -0.808, 17.738], [-6.405, 1.897, 17.74], [-4.062, 5.953, 16.482], [-5.624, 3.247, 16.482], [0.0, 0.0, 16.482], [-7.186, 0.541, 16.482], [-4.374, -1.082, 15.742], [-8.436, 4.87, 15.742], [-2.812, 1.623, 15.742], [-1.25, 4.329, 15.742], [-4.356, 7.926, 14.534], [-5.918, 5.221, 14.534], [-9.042, -0.191, 14.534], [-7.48, 2.515, 14.534], [-5.329, 1.273, 14.534], [-6.892, -1.433, 14.534], [-3.767, 3.979, 14.534], [-2.205, 6.684, 14.534], [-4.062, 5.953, 14.532], [-5.624, 3.247, 14.532], [0.0, 0.0, 14.532], [-7.186, 0.541, 14.532], [-3.593, 0.271, 14.532], [-7.654, 6.223, 14.532], [-2.031, 2.976, 14.532], [-9.217, 3.517, 14.532], [-4.374, -1.082, 13.283], [-8.436, 4.87, 13.283], [-2.812, 1.623, 13.283], [-1.25, 4.329, 13.283], [-7.186, 0.541, 12.578], [0.0, 0.0, 12.578], [-5.624, 3.247, 12.578], [-4.062, 5.953, 12.578], [-4.668, 0.891, 11.324], [-8.73, 6.844, 11.324], [-3.106, 3.597, 11.324], [-10.292, 4.138, 11.324], [-8.141, 2.896, 11.324], [-0.955, 2.355, 11.324], [-6.579, 5.602, 11.324], [-2.518, -0.35, 11.324], [-4.374, -1.082, 11.329], [-8.436, 4.87, 11.329], [-2.812, 1.623, 11.329], [-1.25, 4.329, 11.329], [-6.405, 1.894, 11.329], [-7.967, -0.812, 11.329], [-4.843, 4.6, 11.329], [-3.28, 7.305, 11.329], [-7.186, 0.541, 10.096], [0.0, 0.0, 10.096], [-5.624, 3.247, 10.096], [-4.062, 5.953, 10.096], [-1.25, 4.329, 9.401], [-2.812, 1.623, 9.401], [-8.436, 4.87, 9.401], [-4.374, -1.082, 9.401], [-7.186, 0.541, 8.157], [0.0, 0.0, 8.157], [-5.624, 3.247, 8.157], [-4.062, 5.953, 8.157], [-9.217, 3.517, 8.157], [-2.031, 2.976, 8.157], [-7.654, 6.223, 8.157], [-3.593, 0.271, 8.157], [-7.48, 2.515, 8.054], [-9.042, -0.191, 8.054], [-5.918, 5.221, 8.054], [-4.356, 7.926, 8.054], [-2.205, 6.684, 8.054], [-3.767, 3.979, 8.054], [-6.892, -1.433, 8.054], [-5.329, 1.273, 8.054], [-1.25, 4.329, 7.0], [-2.812, 1.623, 7.0], [-8.436, 4.87, 7.0], [-4.374, -1.082, 7.0]]}, "structure_after_dft": {"cell_A": [[-2.499, 8.658, 0.0], [-8.748, -2.165, 0.0], [0.0, 0.0, 28.654]], "symbols": ["B", "N", "B", "N", "B", "N", "B", "N", "B", "N", "B", "N", "B", "N", "B", "N", "B", "N", "B", "N", "B", "N", "B", "N", "B", "N", "B", "N", "B", "N", "O", "O", "O", "O", "O", "O", "O", "O", "O", "O", "O", "O", "Ir", "Ir", "Ir", "Ir", "Ir", "Ir", "Ir", "Ir", "O", "O", "O", "O", "O", "O", "O", "O", "O", "O", "O", "O", "O", "O", "O", "O", "Ir", "Ir", "Ir", "Ir", "Ir", "Ir", "Ir", "Ir", "O", "O", "O", "O", "O", "O", "O", "O", "O", "O", "O", "O", "O", "O", "O", "O", "Ir", "Ir", "Ir", "Ir", "Ir", "Ir", "Ir", "Ir", "O", "O", "O", "O", "O", "O", "O", "O", "Ir", "Ir", "Ir", "Ir", "Ir", "Ir", "Ir", "Ir", "O", "O", "O", "O", "O", "O", "O", "O", "O", "O", "O", "O"], "positions_A": [[-15.033, 4.676, 21.216], [-15.054, 6.103, 20.869], [-16.312, 6.844, 20.993], [-16.277, 8.29, 21.073], [-17.544, 9.034, 21.177], [-17.527, 10.466, 21.41], [-12.549, 4.702, 21.173], [-12.584, 6.136, 20.975], [-13.801, 6.812, 20.717], [-13.848, 8.276, 20.263], [-15.078, 9.026, 20.773], [-15.009, 10.454, 21.021], [-16.266, 11.18, 21.332], [-16.281, 12.629, 21.402], [-10.036, 4.728, 21.022], [-10.044, 6.152, 21.055], [-11.309, 6.826, 20.581], [-11.337, 8.336, 20.676], [-12.524, 9.022, 20.416], [-12.54, 10.54, 20.286], [-13.806, 11.229, 20.79], [-13.771, 12.635, 21.092], [-7.519, 4.702, 21.238], [-7.544, 6.143, 21.264], [-8.808, 6.873, 21.125], [-8.8, 8.303, 21.043], [-10.016, 9.067, 20.581], [-10.056, 10.511, 20.988], [-11.252, 11.229, 20.75], [-11.267, 12.664, 20.922], [-4.078, 5.948, 18.964], [-5.625, 3.263, 18.964], [-0.031, 0.049, 18.999], [-7.241, 0.544, 18.998], [-10.317, 4.144, 17.931], [-3.132, 3.613, 17.892], [-8.747, 6.855, 17.912], [-4.685, 0.913, 17.928], [-2.506, -0.353, 17.894], [-6.575, 5.601, 17.887], [-0.936, 2.345, 17.845], [-8.132, 2.89, 17.896], [-1.26, 4.318, 17.929], [-2.807, 1.638, 17.928], [-8.448, 4.863, 17.855], [-4.371, -1.064, 17.858], [-3.297, 7.294, 17.826], [-4.856, 4.608, 17.813], [-7.965, -0.813, 17.796], [-6.404, 1.916, 17.825], [-4.062, 5.953, 16.612], [-5.624, 3.247, 16.612], [0.0, 0.0, 16.612], [-7.186, 0.541, 16.612], [-4.374, -1.082, 15.935], [-8.436, 4.87, 15.935], [-2.812, 1.623, 15.935], [-1.25, 4.329, 15.935], [-4.356, 7.926, 14.699], [-5.918, 5.221, 14.699], [-9.042, -0.191, 14.699], [-7.48, 2.515, 14.699], [-5.329, 1.273, 14.699], [-6.892, -1.433, 14.699], [-3.767, 3.979, 14.699], [-2.205, 6.684, 14.699], [-4.062, 5.953, 14.697], [-5.624, 3.247, 14.697], [0.0, 0.0, 14.697], [-7.186, 0.541, 14.697], [-3.593, 0.271, 14.697], [-7.654, 6.223, 14.697], [-2.031, 2.976, 14.697], [-9.217, 3.517, 14.697], [-4.374, -1.082, 13.47], [-8.436, 4.87, 13.47], [-2.812, 1.623, 13.47], [-1.25, 4.329, 13.47], [-7.186, 0.541, 12.752], [0.0, 0.0, 12.752], [-5.624, 3.247, 12.752], [-4.062, 5.953, 12.752], [-4.668, 0.891, 11.516], [-8.73, 6.844, 11.516], [-3.106, 3.597, 11.516], [-10.292, 4.138, 11.516], [-8.141, 2.896, 11.516], [-0.955, 2.355, 11.516], [-6.579, 5.602, 11.516], [-2.518, -0.35, 11.516], [-4.374, -1.082, 11.521], [-8.436, 4.87, 11.521], [-2.812, 1.623, 11.521], [-1.25, 4.329, 11.521], [-6.405, 1.894, 11.521], [-7.967, -0.812, 11.521], [-4.843, 4.6, 11.521], [-3.28, 7.305, 11.521], [-7.186, 0.541, 10.292], [0.0, 0.0, 10.292], [-5.624, 3.247, 10.292], [-4.062, 5.953, 10.292], [-1.25, 4.329, 9.595], [-2.812, 1.623, 9.595], [-8.436, 4.87, 9.595], [-4.374, -1.082, 9.595], [-7.186, 0.541, 8.373], [0.0, 0.0, 8.373], [-5.624, 3.247, 8.373], [-4.062, 5.953, 8.373], [-9.217, 3.517, 8.373], [-2.031, 2.976, 8.373], [-7.654, 6.223, 8.373], [-3.593, 0.271, 8.373], [-7.48, 2.515, 8.3], [-9.042, -0.191, 8.3], [-5.918, 5.221, 8.3], [-4.356, 7.926, 8.3], [-2.205, 6.684, 8.3], [-3.767, 3.979, 8.3], [-6.892, -1.433, 8.3], [-5.329, 1.273, 8.3], [-1.25, 4.329, 7.201], [-2.812, 1.623, 7.201], [-8.436, 4.87, 7.201], [-4.374, -1.082, 7.201]]}}], "notes_on_the_results": {"notes": ["in the first cell, the atoms of the sheet's lowest plane lie from 1.29 to 2.43 Å over the contact's top plane, and the barriers are means over places that differ by up to 1.34 eV", "in the second cell, the atoms of the sheet's lowest plane lie from 1.28 to 2.43 Å over the contact's top plane, and the barriers are means over places that differ by up to 1.34 eV", "the sheet is chemically bound, by over 1 J/m², so mixed states may lie in its gap, and the barriers only say where the free sheet's edges would lie"]}, "run_times": ["starting structure from the learned potential PET-MAD, 2 runs (102 to 126 atoms): 65 to 68 s each on 16 vCPUs (AMD EPYC, Intel Xeon).", "r²SCAN+rVV10 relaxation in our DFT code, 3 runs (102 to 126 atoms): 141 to 1,533 s each on 60 vCPUs (AMD EPYC).", "r²SCAN+rVV10 single point in our DFT code, 2 runs (102 to 126 atoms): 101 to 182 s each on 60 vCPUs (AMD EPYC).", "r²SCAN+rVV10 single points on the whole and its two parts in our DFT code, 2 runs (102 to 126 atoms): 50 to 132 s each on 60 vCPUs (AMD EPYC)."]}